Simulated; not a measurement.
{"formula": "MnV2O6", "space_group": "C2/m", "property": "lattice thermal conductivity", "of": {"temperature_K": 600}, "method": {"name": "the phonons' Boltzmann equation with three-phonon, four-phonon and isotope scattering but none by spins, and wave-like tunnelling between branches, on forces from r²SCAN+U", "program": "The DFT code, phono3py 4.13 and FourPhonon 1.3, with our own scripts for the force constants", "known_error": "In our test of r²SCAN near 300 K on 7 crystals with such strongly damped phonons, it was typically a factor of 1.4 from the measured value, and mostly too low. None of those was a metal or a magnet, or held hydrogen."}, "notes": ["The conductivity is a mean over directions, for the perfect lattice as it is at 0 K, whether or not that survives to this temperature.", "The force constants were fitted to the forces in 158 randomly displaced supercells, with Born charges found by perturbation theory with PBEsol+U, on the crystal as relaxed in that, with a U of 3.9 eV on Mn and 2.4 eV on V.", "The forces are those of the ferromagnetic state that was calculated, at 0 K. Heat that the spins carry is left out, and so is their scattering of phonons. That scattering would lower the lattice's part, above all where the spins are disordered. In our test at 300 K, MnF₂, MnO and MnTe, and NiO and Fe₂O₃ with a U, came out at 0.7 to 1.4 times their measured conductivities, but Cr₂O₃ at 3.4 times.", "The strongest bonds set the cubic forces' share, which says little of a loosely held atom.", "The carriers' medians are weighted by the heat that each mode carries, and that of the free path needn't be the product of the other two. These medians follow whichever modes still carry the heat, so more scattering can raise them.", "The carriers' speed along a direction is only its part that way, and the figures that name no direction are of the mean.", "Branches are counted from the lowest at each wavevector.", "The phonons' mesh has 1,050 wavevectors, and a listed mode's share of the heat is that of all its equivalent wavevectors together. The modes nearest Γ also stand for the longer waves that the mesh misses, so their shares, and those of the lowest frequencies, depend on the mesh. The four-phonon rates are sampled at random, so the lifetime and share of a mode that is scattered mostly that way can be far off.", "Tunnelling between branches is in the conductivity, and is left out of the shares of the heat and of the medians.", "The grains' walls are taken to scatter every phonon. The values by axis within one grain have the bulk crystal's tunnelling.", "An element's sites are numbered in the order in which the structure lists them.", "The heat capacity and the diffusivity too are the vibrations' alone.", "Wavevectors q are in the reciprocal axes of the conventional cell.", "The remaining notes are on the crystal's structure and ground state.", "In our tests on oxides of divalent Mn or Ni, the gap in r²SCAN with a U was mostly too narrow, by up to 1.8 eV.", "r²SCAN+U can choose the wrong magnetic order, or give one to a crystal that really has none."], "caution": "Some of these results are doubtful; see the notes after them.", "values": {"conductivity_W_per_m_K": 2.6, "conductivity_by_axis_W_per_m_K": {"a": 2.1, "b": 3.8, "c": 2.0}, "principal_conductivities_W_per_m_K": [1.8, 2.2, 3.8], "isotopically_pure_conductivity_W_per_m_K": 2.6, "conductivity_in_100_nm_grains_W_per_m_K": 2.5, "conductivity_by_axis_within_one_100_nm_grain_W_per_m_K": {"a": 1.9, "b": 3.7, "c": 1.9}, "frequency_below_which_heat_is_carried_in_100_nm_grains_cm-1": {"50%": 151, "90%": 700}, "percent_of_heat_by_the_lowest_three_branches_in_100_nm_grains": 46, "lattice_thermal_diffusivity_mm2_per_s": 0.78, "isochoric_heat_capacity_MJ_per_m3_K": 3.34, "heat_carriers": {"median_free_path_nm": 1.4, "median_speed_km_per_s": 3.1, "median_lifetime_ps": 0.52, "percent_of_heat_capacity_that_carries_half_the_heat": 5.3}, "heat_carriers_along_the_best_direction": {"median_speed_km_per_s": 3.0, "median_lifetime_ps": 0.36, "percent_of_heat_capacity_that_carries_half_the_heat": 3.7}, "heat_carriers_along_the_worst_direction": {"median_speed_km_per_s": 1.9, "median_lifetime_ps": 0.48, "percent_of_heat_capacity_that_carries_half_the_heat": 3.0}, "frequency_below_which_heat_is_carried_cm-1": {"50%": 134, "90%": 688}, "percent_of_heat_by_frequency_cm-1": {"0 to 100": 41, "100 to 200": 18, "200 to 300": 7, "300 to 400": 7, "400 to 500": 7, "500 to 600": 4, "600 to 700": 6, "700 to 800": 4, "800 to 900": 5, "over 900": 1}, "percent_of_heat_by_branch": {"1": 14, "2": 20, "3": 16, "4": 3, "5": 3, "6": 2, "7 to 27": 43}, "modes_that_carry_the_most_heat": [{"branch": 2, "at": "q = (1/5, 0, −1/7)", "equivalent_wavevectors": 2, "frequency_cm-1": 31, "speed_km_per_s": 3.5, "lifetime_ps": 24, "percent_of_heat": 2.5}, {"branch": 3, "at": "q = (0, 1/15, 0)", "equivalent_wavevectors": 2, "frequency_cm-1": 47, "speed_km_per_s": 6.9, "lifetime_ps": 4.5, "percent_of_heat": 1.4}, {"branch": 1, "at": "q = (1/5, 0, −1/7)", "equivalent_wavevectors": 2, "frequency_cm-1": 30, "speed_km_per_s": 3.8, "lifetime_ps": 11, "percent_of_heat": 1.4}, {"branch": 3, "at": "q = (1/5, 1/15, −1/7)", "equivalent_wavevectors": 4, "frequency_cm-1": 72, "speed_km_per_s": 6.1, "lifetime_ps": 2.6, "percent_of_heat": 1.3}, {"branch": 2, "at": "q = (0, 1/15, 0)", "equivalent_wavevectors": 2, "frequency_cm-1": 24, "speed_km_per_s": 3.8, "lifetime_ps": 13, "percent_of_heat": 1.3}, {"branch": 3, "at": "q = (0, 0, 1/7)", "equivalent_wavevectors": 2, "frequency_cm-1": 40, "speed_km_per_s": 6.0, "lifetime_ps": 4.0, "percent_of_heat": 1.1}, {"branch": 3, "at": "q = (0, 1/15, 1/7)", "equivalent_wavevectors": 4, "frequency_cm-1": 62, "speed_km_per_s": 6.3, "lifetime_ps": 1.9, "percent_of_heat": 1.0}, {"branch": 2, "at": "q = (1/5, 1/15, 0)", "equivalent_wavevectors": 4, "frequency_cm-1": 34, "speed_km_per_s": 3.3, "lifetime_ps": 6.8, "percent_of_heat": 1.0}], "heat_capacity_weighted_anharmonic_linewidth_percent_of_frequency": 7.2, "cubic_forces_at_classical_thermal_displacements_percent_of_harmonic": 22, "four_phonon_percent_of_heat_carrying_phonons_scattering": 17, "tunnelling_percent_of_conductivity": 29}, "structure": {"cell": {"a": 9.326, "b": 3.505, "c": 6.743, "beta": 112.81}, "sites": [["Mn", "2a", 0, 0, 0], ["V", "4i", 0.1894, 0, 0.6487], ["O", "4i", 0.0332, 0, 0.7129], ["O", "4i", 0.3061, 0, 0.4348], ["O", "4i", 0.344, 0, 0.8838]], "relaxed_in": "r²SCAN+U (U = 1.7 eV on Mn and 1 eV on V)", "starting_structure": "a measured one from the Crystallography Open Database"}, "ground_state": {"method": "r²SCAN+U", "program": "dft", "energy_above_hull_meV_per_atom": 0, "magnetic_order": "ferromagnetic", "kind_of_order_is_decided_in_this_method": false}, "notes_on_the_results": {"notes": ["The direction of the lowest principal value lies 27° from the normal to a and b.", "The conductivity would be 16% higher without four-phonon scattering, and 1% lower in the relaxation-time approximation.", "Our own correction for the longest sound waves, which phono3py's mesh samples poorly, gives 6% of the conductivity.", "Tunnelling isn't calculated again for the mean values without four-phonon scattering, with one isotope of each element and in grains, but is held at 0.76 W/(m K).", "By the fitted force constants, the lowest optical mode at Γ is 131 cm⁻¹, moving the atoms mostly along b, with 74% of its kinetic energy on Mn and 17% on V; and the lowest mode of the waves that double the cell, at q = (0, 0, 1/2), is 51 cm⁻¹, with 37% of its kinetic energy on V, 34% on Mn and 29% on O (14% on O1 and 14% on O3).", "At 600 K its phonons are strongly damped. Heat then also shifts their frequencies, which is left out, and can change the value by a third or more.", "A separate calculation of its harmonic spectrum, by frozen waves, found no imaginary mode at its own wavevectors.", "The remaining notes are on the crystal's structure and ground state.", "The magnetic order is undecided, since the lowest states are too close to rank with confidence.", "The gap depends on the order: in r²SCAN+U and on the same k-points, another state, with opposed spins and no net moment, has a gap that is 0.28 eV wider."]}, "run_times": {"this_property": ["Drawing of randomly displaced supercells: 1 s on 4 vCPUs (Intel Xeon).", "r²SCAN+U single point, 162 runs (spin-polarised): from 9 s (27 atoms, 20 k-points) to 54 s (45 atoms, 36 k-points) on 16 vCPUs (AMD EPYC), summing to 51 min.", "PBEsol+U single point, 2 runs (9 atoms, spin-polarised): 8 s (108 k-points) and 19 s (432 k-points) on 4 vCPUs (AMD EPYC).", "PBEsol+U relaxation (9 atoms, 108 k-points, spin-polarised, 8 steps): 21 s on 4 vCPUs (AMD EPYC).", "PBEsol+U single point with band energies, 2 runs (9 atoms, 432 k-points, spin-polarised): 8 s (bands at 60 k-points) and 10 s (bands at 179 k-points) on 16 vCPUs (AMD EPYC).", "PBEsol+U DFPT permittivity and Born charges with their ground state (9 atoms, 240 k-points, 288-point k-mesh for the field's response in a reduced basis, 1,120-point k-mesh for the sum of the electric susceptibility, spin-polarised): 2.9 min on 16 vCPUs (AMD EPYC).", "phono3py and FourPhonon, phonon Boltzmann transport with three-phonon scattering and randomly sampled four-phonon processes, after a fit of force constants to given forces (9 atoms, 1,050 three-phonon q-points): 5.0 min on 16 vCPUs (AMD EPYC).", "Together these used 16 vCPU-hours."]}}